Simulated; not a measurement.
{"formula": "Ba4Nb14O23", "space_group": "Cmmm", "property": "band gap", "method": {"name": "HSE06, without phonons or spin–orbit coupling", "program": "dft", "known_error": "In our tests HSE06 closed several narrow gaps, of up to 0.3 eV, and an optical one of 0.75 eV. A zero can also be false where the real crystal has a lower symmetry."}, "notes": ["The calculation keeps the crystal's symmetry, so it could miss a gap that needs orbitals or charges to order, or atoms to pair."], "values": {"band_gap_eV": 0.0}, "structure": {"cell": {"a": 12.471, "b": 20.834, "c": 4.154}, "sites": [["Ba", "8p", 0.1692, 0.3981, 0], ["Nb", "2a", 0, 0, 0], ["Nb", "2c", 0.5, 0, 0.5], ["Nb", "4h", 0.1632, 0, 0.5], ["Nb", "4i", 0, 0.2034, 0], ["Nb", "4j", 0, 0.099, 0.5], ["Nb", "4j", 0, 0.2975, 0.5], ["Nb", "8q", 0.1598, 0.201, 0.5], ["O", "2b", 0.5, 0, 0], ["O", "4g", 0.1706, 0, 0], ["O", "4h", 0.339, 0, 0.5], ["O", "4i", 0, 0.1002, 0], ["O", "4i", 0, 0.3039, 0], ["O", "4j", 0, 0.4045, 0.5], ["O", "8p", 0.1668, 0.1962, 0], ["O", "8q", 0.1665, 0.3014, 0.5], ["O", "8q", 0.1699, 0.0996, 0.5]], "relaxed_in": "r²SCAN", "starting_structure": "a measured one from the Crystallography Open Database"}, "ground_state": {"method": "r²SCAN", "program": "dft", "energy_above_hull_meV_per_atom": 0, "band_gap_eV": 0.0, "magnetic_order": "none"}, "run_times": {"this_property": ["HSE06 single point with band energies (41 atoms, 63 k-points, bands at 6 k-points): 7.7 min on 32 vCPUs (AMD EPYC).", "HSE06 single point (41 atoms, 63 k-points): 5.7 min on 32 vCPUs (AMD EPYC).", "Together these used 7.2 vCPU-hours."]}}